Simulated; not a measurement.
{"formula": "Sr3Si4", "space_group": "P4_2/mnm", "property": "band gap", "method": {"name": "HSE06, without phonons or spin–orbit coupling, but for the values that name the coupling", "program": "dft", "known_error": "In our tests on 27 semiconductors to which it gave under 1 eV, HSE06 missed the measured gap by 0.2 eV on average."}, "notes": ["The change that spin–orbit coupling makes to the gap is from HSE06 made self-consistent with it."], "values": {"band_gap_eV": 0.37, "gap_type": "indirect", "valence_top_at": "Z", "conduction_bottom_at": "Γ", "least_direct_gap_eV": 0.46, "least_direct_gap_at": "Γ", "band_gap_with_spin_orbit_eV": 0.37, "least_direct_gap_with_spin_orbit_eV": 0.45}, "structure": {"cell": {"a": 8.186, "c": 11.334}, "sites": [["Sr", "4d", 0, 0.5, 0.25], ["Sr", "4e", 0, 0, 0.1692], ["Sr", "4f", 0.3356, 0.3356, 0], ["Si", "8i", 0.092, 0.7001, 0], ["Si", "8j", 0.1999, 0.1999, 0.3494]], "relaxed_in": "r²SCAN", "starting_structure": "a guess, made by putting other elements into another crystal's structure, and relaxing or resizing it with learned potentials"}, "ground_state": {"method": "r²SCAN", "program": "dft", "energy_above_hull_meV_per_atom": 20, "band_gap_eV": 0.16, "magnetic_order": "none"}, "notes_on_the_results": {"notes": ["At their nearest, the two edges' k-points lie 0.28 Å⁻¹ apart.", "The remaining notes are on the crystal's structure and ground state.", "Another structure of this formula, one from Alexandria in space group Immm, lies 6 meV per atom below the crystal."]}, "run_times": {"this_property": ["HSE06 single point with band energies, 2 runs (28 atoms, 3×3×3 k-mesh, bands at 5 k-points): 23 to 41 s each on 32 vCPUs (AMD EPYC).", "HSE06 single point with band energies, 2 runs (28 atoms, 4 k-points, bands at 3 k-points): 12 to 19 s each on 16 vCPUs (AMD EPYC).", "r²SCAN+SOC single point with band energies (28 atoms, 3×3×3 k-mesh, with a search for the band edges over many further k-points): 22 s on 16 vCPUs (AMD EPYC).", "HSE06+SOC single point with band energies, 2 runs (28 atoms, 4 k-points): 30 s (bands at 1 k-point) and 59 s (bands at 3 k-points) on 32 vCPUs (AMD EPYC).", "Together these used 96 vCPU-minutes."]}}